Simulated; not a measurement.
{"formula": "RbCuHgCl4", "space_group": "P2_1/m", "property": "orbital make-up of the electronic states", "method": {"name": "r²SCAN+rVV10, with Löwdin's projections of the states", "program": "our DFT code", "known_error": "In our tests on 61 crystals, our DFT code and VASP agreed within 0.05 eV on a centre and 1 point on a share nine times in ten, but another choice of orbitals often changes a share by 10 to 60% of itself, and typically moves a centre by 0.1 eV, or by 0.3 for an early metal's d and 0.7 for a metal's p."}, "notes": ["Our DFT code projects the states on free atoms' orbitals, made orthogonal by Löwdin's method, and our own script averages over energy, so counts and shares are approximate.", "A shell's centre is the mean energy of the middle 80% of its filled states, over all its element's atoms, and its marks are the means around their 10% and 90% points. Its count includes its share of the bonds, so a formally empty shell has one too.", "Energies are from the valence-band top, and states are counted down to −12 eV, or −17 for Rb 4p, Hg 5d and Cl 3p. A shell may have gaps between its marks, so its centre is a mean and needn't be a level. Weight in a distant band can pull a mark far out, and the centre too.", "The shares of the highest filled and the lowest empty state are means over any states that are degenerate with them. Those within 0.3 eV can differ, since a flatter band nearby can outweigh that state.", "These states are calculated without spin–orbit coupling, which would split Hg 5d and Rb 4p.", "The remaining notes are on the crystal's structure and ground state.", "r²SCAN binds monovalent Cu in halides too weakly against divalent Cu and the metal, by 0.3 to 0.5 eV for each Cu atom in our tests against measurement. So it makes the real CuCl, CuBr and CuI unstable, and halides with less Cu too stable.", "r²SCAN+rVV10 puts Cu's and Ag's filled d levels too high, so such a compound's gap is typically 1 to 2 eV too narrow, and can close."], "caution": "Some of these results are doubtful; see the notes after them.", "structure": {"cell": {"a": 5.704, "b": 7.273, "c": 8.833, "beta": 106.15}, "sites": [["Rb", "2e", 0.2257, 0.25, 0.4209], ["Cu", "2e", 0.2009, 0.25, 0.8081], ["Hg", "2e", 0.6515, 0.25, 0.9395], ["Cl", "2e", 0.0919, 0.25, 0.0468], ["Cl", "2e", 0.8075, 0.25, 0.6386], ["Cl", "4f", 0.3462, 0.5274, 0.7695]], "relaxed_in": "r²SCAN+rVV10", "starting_structure": "a calculated one from the Alexandria database"}, "values": {"filled_shells": {"Rb 4p": {"electrons_per_atom": 6.0, "centre_eV": -9.75, "lower_mark_eV": -9.8, "upper_mark_eV": -9.7}, "Cu 3d": {"electrons_per_atom": 9.6, "centre_eV": -1.17, "lower_mark_eV": -3.2, "upper_mark_eV": -0.1}, "Hg 5d": {"electrons_per_atom": 10.0, "centre_eV": -6.17, "lower_mark_eV": -6.9, "upper_mark_eV": -4.6}, "Cl 3p": {"electrons_per_atom": 5.6, "centre_eV": -2.65, "lower_mark_eV": -4.7, "upper_mark_eV": -0.7}}, "shares_within_0.3_eV_of_the_valence_band_top_percent": {"Cu 3d": 62, "Cl 3p": 35, "Hg 5d": 1, "the rest": 3}, "shares_within_0.3_eV_of_the_conduction_band_bottom_percent": {"Cl 3p": 32, "Cu 3d": 14, "Hg 5d": 1, "the rest": 54}, "shares_of_the_highest_filled_state_percent": {"Cu 3d": 58, "Cl 3p": 40, "Hg 5d": 1, "the rest": 1}, "shares_of_the_lowest_empty_state_percent": {"Cl 3p": 27, "Cu 3d": 17, "Hg 5d": 1, "the rest": 55}}, "ground_state": {"method": "r²SCAN+rVV10", "program": "our DFT code", "energy_above_hull_meV_per_atom": 40, "magnetic_order": "none"}, "notes_on_the_results": {"notes": ["The highest energy at which Rb 4p holds most of the states is −9.68 eV, and the next band begins 2.55 eV above that.", "The rest of the states lies in shells that aren't named, such as most elements' outer s, or in no orbital, as between the atoms. At the conduction-band bottom it is so large that the named shells are a poor description. Most metals' empty p shells aren't projected on, so their neighbours' counts and shares take in part of that weight."]}, "run_times": {"this_property": ["Our DFT code, r²SCAN+rVV10 single point with density of states (14 atoms, 60 k-points, 560-point k-mesh for the density of states): 60 s on 16 vCPUs (Intel Xeon)."]}}